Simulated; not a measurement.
{"formula": "Ti3CuGa3", "space_group": "C2/m", "property": "relaxed structure and formation energy", "method": {"name": "r²SCAN", "program": "dft", "known_error": "On alloys and other crystals with few anions or none in our tests, it missed measured formation enthalpies by 0.05 eV per atom and volumes by 1.5% on average. Its competing phases and elements may have used any of our builds. Put on one zero, their energies agreed within 0.13 meV per atom in nine of ten, but about one magnetic run in fifty ended in another state."}, "notes": ["A learned potential took the relaxation's first steps, and DFT finished it. No distortion of lower symmetry was looked for, except any that an order of spins or orbitals brings, so the crystal may be unstable against one.", "The hull is built from a list of measured and predicted phases of these elements, in the same method. Most of those were relaxed by a learned potential and then loosely by DFT, which in a few left the potential's cell as it was.", "In our tests the cohesive energies of 22 transition metals missed by 0.4 eV per atom on average, and a compound carries its elements' errors in proportion.", "The states at the Fermi level are averaged over about 0.1 eV.", "A label such as Ti1 counts that element's sites, in the structure's order.", "The formation energy is relative to ω-Ti (lower in r²SCAN than its usual form), fcc Cu and α-Ga.", "Our list of phases has no other structure of this formula, so none was compared."], "caution": "Some of these results are doubtful; see the notes after them.", "structure": {"cell": {"a": 10.31, "b": 3.11, "c": 14.071, "beta": 107.65}, "sites": [["Ti", "4i", 0.0188, 0, 0.137], ["Ti", "4i", 0.1365, 0, 0.4266], ["Ti", "4i", 0.2573, 0, 0.7281], ["Cu", "4i", 0.2909, 0, 0.1311], ["Ga", "4i", 0.3657, 0, 0.9783], ["Ga", "4i", 0.3937, 0, 0.4253], ["Ga", "4i", 0.4833, 0, 0.2793]], "relaxed_in": "r²SCAN", "before_relaxation": {"source": "a calculated one from the Alexandria database", "space_group": "C2/m", "cell": {"a": 10.451, "b": 3.086, "c": 14.274, "beta": 107.57}, "sites": [["Ti", "4i", 0.022, 0, 0.1383], ["Ti", "4i", 0.1389, 0, 0.4267], ["Ti", "4i", 0.2586, 0, 0.7266], ["Cu", "4i", 0.2919, 0, 0.1325], ["Ga", "4i", 0.3669, 0, 0.9801], ["Ga", "4i", 0.394, 0, 0.4255], ["Ga", "4i", 0.4842, 0, 0.2799]]}}, "values": {"formation_energy_eV_per_atom": -0.398, "energy_above_hull_meV_per_atom": 66, "cohesive_energy_eV_per_atom": 4.18, "band_gap_eV": 0.0, "states_at_fermi_level_per_eV_per_atom": 0.52, "unenhanced_sommerfeld_coefficient_mJ_per_K2_per_mol_of_atoms": 1.22, "density_g_per_cm3": 6.43, "volume_Å3_per_atom": 15.36, "magnetic_order": "antiferromagnetic", "kind_of_order_is_decided_in_this_method": true, "net_moment_μB_per_formula_unit": 0.0, "dimensions_of_bonding": 3, "is_polar": false, "nearest_neighbours_Å": {"Cu–Ga": 2.4, "Ga–Ga": 2.5, "Ti–Ga": 2.65, "Ti–Cu": 2.68}, "neighbours": {"Ti1": "6 Ga (2 at 2.65, 2 at 2.76 and 2 at 2.79 Å), 3 Cu (2 at 2.80 and 1 at 2.83 Å) and 4 Ti (2 at 2.95 and 2 at 3.11 Å)", "Ti2": "7 Ga (1 at 2.66, 4 at 2.69 and 2 at 2.94 Å) and 6 Ti (2 at 3.04, 2 at 3.11 and 2 at 3.13 Å)", "Ti3": "2 Cu at 2.68 Å, 5 Ga (1 at 2.71, 2 at 2.73 and 2 at 2.90 Å) and 6 Ti (2 at 2.95, 2 at 3.11 and 2 at 3.13 Å)", "Cu": "4 Ga (1 at 2.40, 2 at 2.43 and 1 at 2.50 Å) and 5 Ti (2 at 2.68, 2 at 2.80 and 1 at 2.83 Å)", "Ga1": "3 Cu (2 at 2.43 and 1 at 2.50 Å), 5 Ga (1 at 2.65, 2 at 3.06 and 2 at 3.11 Å) and 4 Ti (2 at 2.76 and 2 at 2.79 Å)", "Ga2": "4 Ga (1 at 2.50, 1 at 2.54 and 2 at 3.11 Å) and 7 Ti at 2.66 to 2.94 Å", "Ga3": "1 Cu at 2.40 Å, 3 Ga (1 at 2.50 and 2 at 3.11 Å) and 7 Ti at 2.65 to 2.90 Å"}, "shortest_distances_of_other_pairs_Å": {"Cu–Cu": 3.11}, "lowest_mixture_of_other_formulas": [{"formula": "TiGa", "space_group": "P4/mmm", "share_of_atoms": 0.571, "formation_energy_eV_per_atom": -0.527, "structure_is_from": "the Materials Project"}, {"formula": "TiCuGa", "space_group": "P6_3/mmc", "share_of_atoms": 0.429, "formation_energy_eV_per_atom": -0.379, "structure_is_by_analogy": true}], "energy_above_that_mixture_meV_per_atom": 66}, "notes_on_the_results": {"notes": ["Only some starts reach its moments, and DFT often gives such a metal moments that the real one lacks, so this one's may not be real."]}, "run_times": {"relaxation_and_ground_state": ["The learned potential PET-MAD, first guess at the structure, which DFT may not use (14 atoms): 9 s on 4 vCPUs (Intel Xeon).", "r²SCAN single point, 4 runs (14 atoms): from 18 s (150 k-points, light settings) to 26 s (54 k-points, spin-polarised) on 4 vCPUs (Intel Xeon), summing to 89 s.", "r²SCAN single point, 16 runs: from 10 s (14 atoms, 240 k-points, light settings) to 8.8 min (56 atoms, 60 k-points, spin-polarised, light settings) on 16 vCPUs (Intel Xeon), summing to 18 min.", "r²SCAN relaxation, 3 runs: from 21 s (14 atoms, 216 k-points, 6 steps) to 2.5 min (28 atoms, 240 k-points, spin-polarised, 4 steps) on 16 vCPUs (Intel Xeon), summing to 3.2 min.", "r²SCAN single point with band energies (28 atoms, 240 k-points, bands at 296 k-points, spin-polarised): 4.5 min on 16 vCPUs (Intel Xeon).", "Together these used 7.1 vCPU-hours."]}}